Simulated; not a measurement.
{"formula": "YPt2In2", "space_group": "P-3m1", "property": "relaxed structure and formation energy", "method": {"name": "r²SCAN", "program": "our DFT code", "known_error": "On alloys and other crystals with few anions or none in our tests, it missed measured formation enthalpies by 0.05 eV per atom and volumes by 1.5% on average. Its competing phases and elements may have used any of our builds. Put on one zero, their energies agreed within 0.13 meV per atom in nine of ten, but about one magnetic run in fifty ended in another state."}, "notes": ["A learned potential took the relaxation's first steps, and DFT finished it. No distortion of lower symmetry was looked for, except any that an order of spins or orbitals brings, so the crystal may be unstable against one.", "The values with spin–orbit coupling rest on a further run, with no atom moved. All the others leave it out. In our tests on six compounds, our DFT code and VASP differed by 0.01 eV per atom on average in the coupling's effect on the formation energy.", "The hull is built from a list of measured and predicted phases of these elements, in the same method. Most of those were relaxed by a learned potential and then loosely by DFT, which in a few left the potential's cell as it was.", "In our tests the cohesive energies of 22 transition metals missed by 0.4 eV per atom on average, and a compound carries its elements' errors in proportion.", "The states at the Fermi level are averaged over about 0.1 eV.", "The formation energy is relative to hcp Y (ferromagnetic in r²SCAN, unlike the real metal; the moments lower that metal by about 40 meV per Y atom), fcc Pt and tetragonal In."], "caution": "Some of these results are doubtful; see the notes after them.", "values": {"formation_energy_eV_per_atom": -0.904, "energy_above_hull_meV_per_atom": 45, "cohesive_energy_eV_per_atom": 4.96, "band_gap_eV": 0.0, "states_at_fermi_level_per_eV_per_atom": 0.27, "unenhanced_sommerfeld_coefficient_mJ_per_K2_per_mol_of_atoms": 0.63, "density_g_per_cm3": 10.85, "volume_Å3_per_atom": 21.69, "magnetic_order": "none", "formation_energy_with_spin_orbit_eV_per_atom": -0.876, "band_gap_with_spin_orbit_eV": 0.0, "states_at_fermi_level_with_spin_orbit_per_eV_per_atom": 0.27, "dimensions_of_bonding": 3, "is_polar": false, "nearest_neighbours_Å": {"Pt–In": 2.67, "Y–Pt": 2.91}, "neighbours": {"Y": "6 Pt at 2.91 Å and 6 In at 3.35 Å", "Pt": "5 In (1 at 2.67, 1 at 2.81 and 3 at 2.93 Å) and 3 Y at 2.91 Å", "In": "5 Pt (1 at 2.67, 1 at 2.81 and 3 at 2.93 Å), 3 In at 3.24 Å and 3 Y at 3.35 Å"}, "shortest_distances_of_other_pairs_Å": {"Pt–Pt": 3.32}, "lowest_mixture_of_other_formulas": [{"formula": "YPt2In", "space_group": "P6_3/mmc", "share_of_atoms": 0.4, "formation_energy_eV_per_atom": -1.073, "structure_is_from": "the Materials Project"}, {"formula": "PtIn2", "space_group": "Fm-3m", "share_of_atoms": 0.3, "formation_energy_eV_per_atom": -0.608, "structure_is_from": "the Materials Project"}, {"formula": "YPtIn", "space_group": "P-62m", "share_of_atoms": 0.3, "formation_energy_eV_per_atom": -1.126, "structure_is_from": "the Materials Project"}], "energy_above_that_mixture_meV_per_atom": 45}, "structure": {"cell": {"a": 4.781, "c": 5.479}, "sites": [["Y", "1a", 0, 0, 0], ["Pt", "2d", "1/3", "2/3", 0.1676], ["In", "2d", "1/3", "2/3", 0.654]], "relaxed_in": "r²SCAN", "before_relaxation": {"source": "a calculated one from the Alexandria database", "space_group": "P-3m1", "cell": {"a": 4.812, "c": 5.535}, "sites": [["Y", "1a", 0, 0, 0], ["Pt", "2d", "1/3", "2/3", 0.169], ["In", "2d", "1/3", "2/3", 0.6554]]}}, "notes_on_the_results": {"notes": ["Another structure of this formula, one built by analogy with a form of CePt₂In₂, in space group P2_1/m, lies 22 meV per atom below the crystal. That structure has a formation energy of −0.926 eV per atom and 20.3 Å³ per atom, and is listed with 20 atoms in its primitive cell. On its own mesh of k-points, that structure's gap is zero in r²SCAN.", "No lower state came from starting with parallel spins."]}, "run_times": {"relaxation_and_ground_state": ["The learned potential PET-MAD, first guess at the structure, which DFT may not use (5 atoms): 13 s on 4 vCPUs (Intel Xeon).", "Our DFT code, r²SCAN single point, 5 runs (5 atoms): from 7 s (448 k-points, light settings) to 12 s (972 k-points) on 4 vCPUs, summing to 53 s.", "Our DFT code, r²SCAN relaxation (5 atoms, 448 k-points, 5 steps): 23 s on 4 vCPUs (Intel Xeon).", "Our DFT code, r²SCAN relaxation (5 atoms, 972 k-points, 4 steps): 7 s on 16 vCPUs (Intel Xeon).", "Our DFT code, r²SCAN single point with band energies (5 atoms, 448 k-points, bands at 231 k-points): 19 s on 4 vCPUs (Intel Xeon).", "Our DFT code, r²SCAN single point with density of states (5 atoms, 180 k-points, 1,440-point k-mesh for the density of states): 12 s on 4 vCPUs (Intel Xeon).", "Our DFT code, r²SCAN+SOC single point with density of states (5 atoms, 180 k-points, 1,440-point k-mesh for the density of states): 14 s on 16 vCPUs (AMD EPYC).", "Together these used 14 vCPU-minutes."]}}